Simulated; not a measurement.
{"formula": "HfRh", "space_group": "Pm-3m", "property": "relaxed structure and ground state", "method": {"name": "HSEsol", "program": "dft", "in_general": "The crystal is relaxed with density functional theory in a plane-wave PAW code, using HSEsol, a hybrid of PBEsol with a quarter of exact exchange at short range, with spin. DFT starts from a learned potential's guess (PET-MAD or PET-OMat) where that lies near the starting structure, and from the starting structure too where the guess goes far. A few collinear magnetic orders are tried wherever a moment survives, and the relaxation keeps the starting symmetry unless such an order lowers it. All this is at 0 K, for perfectly ordered crystals, without zero-point energy, spin–orbit coupling, a Hubbard U or long-range dispersion forces. Here r²SCAN relaxes each crystal first and searches its magnetic orders. HSEsol then relaxes it again on a coarser k-mesh, and its energy is corrected to the usual mesh by the change that r²SCAN shows between the two. In HSE06, where we tested it, that leaves an error of about 2 meV per atom in an insulator, and up to 20 in a metal. Where both functionals give a crystal no moments and a gap of over 0.15 eV, and r²SCAN shows that the coarser mesh displaces its structure, that is corrected in the same way.", "caveats": ["HSEsol keeps HSE06's screening length, which HSE06's authors chose partly by its agreement with 13 solids' measured band gaps."]}, "notes": ["HSEsol began from r²SCAN's result, and ran on a coarser k-mesh. Its energy is corrected to the usual mesh by the change that r²SCAN shows between the two, which in a metal leaves it uncertain by 5 to 20 meV per atom."], "structure": {"cell": {"a": 3.23}, "sites": [["Hf", "1a", 0, 0, 0], ["Rh", "1b", 0.5, 0.5, 0.5]], "relaxed_in": "HSEsol", "starting_structure": "a measured one from the Crystallography Open Database", "before_relaxation": {"space_group": "Pm-3m", "cell": {"a": 3.227}, "sites": [["Hf", "1a", 0, 0, 0], ["Rh", "1b", 0.5, 0.5, 0.5]]}}, "values": {"volume_Å3_per_atom": 16.85, "density_g_per_cm3": 13.87, "formation_energy_eV_per_atom": -0.979, "band_gap_eV": 0.0, "magnetic_order": "ferromagnetic", "net_spin_moment_μB_per_formula_unit": 0.34, "largest_atomic_spin_moment_μB": 0.28}, "measured": ["Measured at an unlisted temperature: a = 3.227 Å (Zeitschrift für Metallkunde 55, 704, 1964; COD 1522742). The relaxed volume is 0.3% larger."], "notes_on_the_results": {"notes": ["Relaxed HfRh: space group Pm-3m, 2 atoms in the primitive cell, 16.85 Å³ per atom, 13.87 g/cm³", "Neighbours: Hf has 8 Rh at 2.80 Å and 6 Hf at 3.23 Å. Rh has 8 Hf at 2.80 Å and 6 Rh at 3.23 Å.", "Formation energy: −0.979 eV per atom, from hcp Hf (space group P6_3/mmc) and fcc Rh (space group Fm-3m).", "Magnetism: ferromagnetic, with a net moment of 0.34 μB per formula unit (μ₀M = 0.117 T). The moments within atomic spheres, whose radii are about 0.4 of each atom's shortest bond and so grow with it, are Rh 0.28 μB. r²SCAN gives smaller moments or none. These came from a start with parallel high spins in HSEsol, which ended 6 meV per atom below its run from r²SCAN's state, before any atom moved. Opposed spins of that size weren't tried, so they may lie lower.", "r²SCAN had relaxed the crystal to 17.22 Å³ per atom.", "Band gap (HSEsol): none, so it is a metal."]}, "run_times": {"this_calculation": ["r²SCAN single point, 15 runs: from 1 s (2 atoms, 1,458 k-points, light settings) to 24 s (4 atoms, 1,024 k-points, spin-polarised, light settings) on 4 vCPUs, summing to 1.8 min.", "r²SCAN relaxation, 2 runs (2 atoms): 6 s (2,916 k-points, 5 steps) and 10 s (6,912 k-points, 4 steps) on 4 vCPUs (AMD EPYC).", "HSEsol single point, 3 runs (2 atoms, 1,372 k-points): from 24 s to 1.9 min (spin-polarised) on 16 vCPUs (AMD EPYC), summing to 4.1 min.", "HSEsol relaxation, 2 runs (2 atoms, 1,372 k-points, 5 steps): 2.4 min and 5.3 min (spin-polarised) on 16 vCPUs (AMD EPYC).", "Together these used 3.3 vCPU-hours."]}}